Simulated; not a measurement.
{"formula": "LaCuNb2O7Cl", "space_group": "P4/mmm", "property": "magnetic ground state among collinear orders", "method": {"name": "r²SCAN", "program": "dft", "known_error": "On insulators without a U in our tests, it told rightly whether a magnet has a net moment or is an antiferromagnet in 124 of 135, missed measured ordered moments by 0.4 μB on average, and gave an order to 9 of 22 that really have none. Its competing phases and elements may have used any of our builds. Put on one zero, their energies agreed within 0.13 meV per atom in nine of ten, but about one magnetic run in fifty ended in another state."}, "notes": ["The moments are spins alone, and a site's is that within a sphere whose radius is about 0.4 of its atom's shortest bond.", "A label such as O2 counts that element's sites, in the structure's order.", "A real form can lie above another if it is made at high pressure or temperature. DFT can also misrank two forms, as r²SCAN puts rutile above anatase, and hcp Co above bcc."], "caution": "Some of these results are doubtful; see the notes after them.", "values": {"magnetic_order": "antiferromagnetic", "kind_of_order_is_decided_in_this_method": true, "net_moment_μB_per_formula_unit": 0.0, "site_moments_μB": {"Cu": [0.59, -0.59], "O2": [0.05, -0.05]}, "list_of_orders": [{"order": "the ground state's order (spins opposed in half of the Cu–Cu pairs at 3.87 Å, all at 5.47 Å and all at 11.76 Å)", "energy_meV_per_magnetic_atom": -27}, {"order": "spins opposed in half of the Cu–Cu pairs at 3.87 Å, all at 5.47 Å and none at 11.76 Å", "energy_meV_per_magnetic_atom": -26}, {"order": "spins opposed in none of the Cu–Cu pairs at 3.87 Å, none at 5.47 Å and all at 11.76 Å", "energy_meV_per_magnetic_atom": -1.0}, {"order": "parallel spins", "energy_meV_per_magnetic_atom": 0}]}, "structure": {"cell": {"a": 3.866, "c": 11.746}, "sites": [["La", "1a", 0, 0, 0], ["Cu", "1d", 0.5, 0.5, 0.5], ["Nb", "2h", 0.5, 0.5, 0.1937], ["O", "1c", 0.5, 0.5, 0], ["O", "2h", 0.5, 0.5, 0.345], ["O", "4i", 0, 0.5, 0.1561], ["Cl", "1b", 0, 0, 0.5]], "relaxed_in": "r²SCAN", "starting_structure": "a calculated one from the Materials Project"}, "ground_state": {"method": "r²SCAN", "program": "dft", "energy_above_hull_meV_per_atom": 47}, "notes_on_the_results": {"notes": ["By their coarse meshes of k-points, the list's energies can be several meV off.", "Another structure of this formula, one from the Materials Project in space group Pbam, lies 17 meV per atom below the crystal.", "Spins are opposed in half of the Cu–Cu pairs at 3.87 Å and in all at 5.47 Å. The spins form alternating (101) layers, 3.7 Å apart. The pairs that Cl bridges at over 140° are Cu–Cl–Cu at 5.47 Å (180°), all opposed.", "This is the lowest state found from 11 collinear starts. The list's distances and energies, per Cu, are from rougher runs with fewer k-points, on the structure relaxed from parallel spins. With the two compared states relaxed and with the full k-points, this state lies 29 meV per Cu below parallel spins. The list leaves out further states, from +5.6 up. In the list, the states at −1.0 and 0 are metals.", "Without a U, the gap in r²SCAN of a compound with moments on an open d shell can be several times too narrow."]}}